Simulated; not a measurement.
{"formula": "LaEu2PdPt2Pb3", "space_group": "Amm2", "property": "electric field gradients and quadrupole couplings", "method": {"name": "r²SCAN", "program": "our DFT code", "known_error": "These runs use our DFT code's usual PAW data, as the ground state did."}, "notes": ["The gradients are for atoms at rest. Vzz is the tensor's principal value of largest size. A coupling is the size of eQVzz/h, for the isotope's tabulated quadrupole moment Q (Stone, IAEA, INDC(NDS)-0833, 2021). A site's number counts its element's sites in the structure's order.", "Spin–orbit coupling is left out, which can move the gradients at and beside Eu, Pt and Pb. In our tests it moved some heavy elements' by next to nothing, and Bi's in Bi₂Se₃ by over half.", "We haven't compared a gradient at Eu with measurement, so the known error doesn't cover it.", "We haven't compared a gradient at Pt, Pb1 and Pb2 with measurement, so the known error doesn't cover it.", "The gradients are those of the magnetic state, whose order, uneven filling of the orbitals or slight distortion can give a site a gradient or an asymmetry that the structure's symmetry forbids. Where it makes a site's atoms differ, the largest is given. An NQR line leaves out the hyperfine field of that order, which would split it.", "The remaining notes are on the crystal's structure and ground state.", "r²SCAN puts Eu's filled 4f levels too high, which narrows the gap of a compound of divalent Eu or closes it, and its volume can be 5% too small.", "r²SCAN can choose the wrong magnetic order in a metal."], "caution": "Some of these results are doubtful; see the notes after them.", "structure": {"cell": {"a": 4.071, "b": 13.661, "c": 7.96}, "sites": [["La", "2a", 0, 0, 0], ["Eu", "4d", 0, 0.2052, 0.3799], ["Pd", "2a", 0, 0, 0.592], ["Pt", "4e", 0.5, 0.1613, 0.0801], ["Pb", "2b", 0.5, 0, 0.3354], ["Pb", "4e", 0.5, 0.1317, 0.7109]], "relaxed_in": "r²SCAN", "starting_structure": "a calculated one from the Open Quantum Materials Database"}, "values": {"sites": {"La": {"Vzz_1e21_V_per_m2": 4.77, "asymmetry": 0.97, "isotope": "139La", "quadrupole_coupling_size_MHz": 23.7, "highest_NQR_line_MHz": 4.57}, "Eu": {"Vzz_1e21_V_per_m2": 4.64, "asymmetry": 0.13, "isotope": "151Eu", "quadrupole_coupling_size_MHz": 101, "highest_NQR_line_MHz": 30.3}, "Pd": {"Vzz_1e21_V_per_m2": 3.96, "asymmetry": 0.27, "isotope": "105Pd", "quadrupole_coupling_size_MHz": 63.2, "highest_NQR_line_MHz": 18.7}, "Pt": {"Vzz_1e21_V_per_m2": 35.5, "asymmetry": 0.22, "Vzz_axis": "along a"}, "Pb1": {"Vzz_1e21_V_per_m2": 15.0, "asymmetry": 0.43}, "Pb2": {"Vzz_1e21_V_per_m2": 17.0, "asymmetry": 0.85}}}, "ground_state": {"method": "r²SCAN", "program": "our DFT code", "energy_above_hull_meV_per_atom": 0, "magnetic_order": "antiferromagnetic"}, "notes_on_the_results": {"notes": ["By Löwdin's projections in our DFT code, Pt's d orbitals hold 9.07 electrons, and dxy + dx²−y² − (dxz + dyz)/2 − dz² is 0.00, with z along the axis of Vzz. These counts move charge from anions to cations, so they compare only between sites with like neighbours, and to about 0.03 electron. A positive imbalance makes Vzz more positive, but uneven p orbitals, which aren't counted, often outweigh it.", "The gradient at Pd and Pt is what is left of large parts that cancel. In our repeats of gradients over 0.3 × 10²¹ V/m² that passed our other checks, our DFT code's and VASP's sizes differed by over a quarter at 3 of 36 sites of Pd.", "At La, Eu, Pd, Pb1 and Pb2, a coarser mesh of k-points may change the gradient by up to a quarter, or by 0.04 × 10²¹ V/m² where it is small.", "Where the asymmetry is near 1, Vzz's sign and axis say little."]}, "run_times": {"this_property": ["Our DFT code, r²SCAN single point with electric field gradients (18 atoms, 432 k-points, spin-polarised): 4.0 min on 16 vCPUs (Intel Xeon).", "Our DFT code, r²SCAN single point with electric field gradients on a coarser k-mesh as a check (18 atoms, 210 k-points, spin-polarised): 4.0 min on 16 vCPUs (Intel Xeon).", "Our DFT code, r²SCAN single point (18 atoms, 210 k-points, spin-polarised): 2.0 min on 16 vCPUs (Intel Xeon).", "Together these used 2.7 vCPU-hours."]}}